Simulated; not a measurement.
{"formula": "Ba2AlBi2", "space_group": "Ibam", "property": "electric field gradients and quadrupole couplings", "method": {"name": "r²SCAN+rVV10", "program": "dft", "known_error": "In our tests on 74 crystals, 83 quadrupole couplings of various elements lay typically 10% from the measured ones, and within 25% four times in five, though small ones can be far off."}, "notes": ["The gradients are for atoms at rest. Vzz is the tensor's principal value of largest size. A coupling is the size of eQVzz/h, for the isotope's tabulated quadrupole moment Q (Stone, IAEA, INDC(NDS)-0833, 2021, and for Bi arXiv:2503.19488). The gradients are calculated with harder PAW data than usual, which can change the gradients at elements other than Bi by about a tenth.", "Spin–orbit coupling is left out, which can move the gradients at and beside Bi. In our tests it moved some heavy elements' by next to nothing, and Bi's in Bi₂Se₃ by over half."], "caution": "Some of these results are doubtful; see the notes after them.", "structure": {"cell": {"a": 7.337, "b": 14.469, "c": 7.186}, "sites": [["Ba", "8j", 0.1992, 0.3624, 0], ["Al", "4a", 0, 0, 0.25], ["Bi", "8j", 0.2108, 0.1159, 0]], "relaxed_in": "r²SCAN+rVV10", "starting_structure": "a calculated one from the Alexandria database"}, "values": {"sites": {"Ba": {"Vzz_1e21_V_per_m2": -1.89, "asymmetry": 0.75, "isotope": "137Ba", "quadrupole_coupling_size_MHz": 10.8, "highest_NQR_line_MHz": 5.89}, "Al": {"Vzz_1e21_V_per_m2": -0.13, "asymmetry": 0.76, "isotope": "27Al", "quadrupole_coupling_size_MHz": 0.478, "highest_NQR_line_MHz": 0.132}, "Bi": {"Vzz_1e21_V_per_m2": -38.8, "asymmetry": 0.53, "Vzz_axis": "at 89° to its shortest bond (to Al)", "isotope": "209Bi", "quadrupole_coupling_size_MHz": 396, "highest_NQR_line_MHz": 64.4}}}, "ground_state": {"method": "r²SCAN+rVV10", "program": "dft", "energy_above_hull_meV_per_atom": 117, "magnetic_order": "none"}, "notes_on_the_results": {"notes": ["By Löwdin's projections, Bi's p orbital along the axis of Vzz holds 1.39 electrons, and the two across it 1.16 each on average. These counts move charge from anions to cations, so they compare only between sites with like neighbours, and to about 0.03 electron. In our tests such counts followed large changes of a gradient, but not always those of about 10%.", "At Ba and Al, a coarser mesh of k-points may change the gradient by up to a quarter, or by 0.04 × 10²¹ V/m² where it is small."]}, "run_times": {"this_property": ["r²SCAN+rVV10 single point with electric field gradients, 2 runs (10 atoms, 800 eV cutoff): 54 s (600 k-points) and 72 s (1,024 k-points) on 16 vCPUs (AMD EPYC).", "r²SCAN+rVV10 single point (10 atoms, 245 k-points): 17 s on 16 vCPUs (Intel Xeon).", "Together these used 38 vCPU-minutes."]}}